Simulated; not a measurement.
{"formula": "K14ZnGe16", "space_group": "Pmn2_1", "property": "relaxed structure and formation energy", "method": {"name": "r²SCAN", "program": "dft", "known_error": "On alloys and other crystals with few anions or none in our tests, it missed measured formation enthalpies by 0.05 eV per atom and volumes by 1.5% on average. Its competing phases and elements may have used any of our builds. Put on one zero, their energies agreed within 0.13 meV per atom in nine of ten, but about one magnetic run in fifty ended in another state."}, "notes": ["A learned potential took the relaxation's first steps, and DFT finished it. No distortion of lower symmetry was looked for, except any that an order of spins or orbitals brings, so the crystal may be unstable against one.", "The hull is built from a list of measured and predicted phases of these elements, in the same method. Most of those were relaxed by a learned potential and then loosely by DFT, which in a few left the potential's cell as it was.", "A label such as K1 counts that element's sites, in the structure's order.", "The formation energy is relative to bcc K, hcp Zn and diamond Ge.", "Our list of phases has no other structure of this formula, so none was compared.", "The gap in r²SCAN is typically 20 to 30% too narrow, by our tests."], "structure": {"cell": {"a": 20.135, "b": 7.074, "c": 14.062}, "sites": [["K", "2a", 0, 0.0782, 0], ["K", "2a", 0, 0.9095, 0.7194], ["K", "4b", 0.0902, 0.9537, 0.3987], ["K", "4b", 0.119, 0.5251, 0.8735], ["K", "4b", 0.143, 0.9231, 0.1391], ["K", "4b", 0.155, 0.1968, 0.643], ["K", "4b", 0.1564, 0.4465, 0.3218], ["K", "4b", 0.2493, 0.3449, 0.0519], ["Zn", "2a", 0, 0.4655, 0.3944], ["Ge", "2a", 0, 0.2427, 0.5376], ["Ge", "2a", 0, 0.27, 0.2357], ["Ge", "2a", 0, 0.4372, 0.6845], ["Ge", "2a", 0, 0.6551, 0.2372], ["Ge", "4b", 0.0645, 0.4667, 0.1146], ["Ge", "4b", 0.0657, 0.5675, 0.5458], ["Ge", "4b", 0.14, 0.0223, 0.8786], ["Ge", "4b", 0.2188, 0.8412, 0.7688], ["Ge", "4b", 0.2448, 0.8655, 0.9458], ["Ge", "4b", 0.2466, 0.8417, 0.3373]], "relaxed_in": "r²SCAN", "before_relaxation": {"source": "a measured one from the Crystallography Open Database", "space_group": "Pmn2_1", "cell": {"a": 20.136, "b": 6.993, "c": 14.04}, "sites": [["K", "2a", 0, 0.045, 0], ["K", "2a", 0, 0.9125, 0.716], ["K", "4b", 0.0905, 0.9582, 0.3919], ["K", "4b", 0.1161, 0.5148, 0.867], ["K", "4b", 0.1449, 0.9298, 0.133], ["K", "4b", 0.155, 0.1932, 0.6361], ["K", "4b", 0.1568, 0.4524, 0.3131], ["K", "4b", 0.2497, 0.3531, 0.0438], ["Zn", "2a", 0, 0.4698, 0.3871], ["Ge", "2a", 0, 0.2421, 0.5316], ["Ge", "2a", 0, 0.269, 0.2274], ["Ge", "2a", 0, 0.4378, 0.679], ["Ge", "2a", 0, 0.6608, 0.2272], ["Ge", "4b", 0.0645, 0.4656, 0.1054], ["Ge", "4b", 0.0658, 0.5716, 0.5405], ["Ge", "4b", 0.1394, 0.016, 0.8731], ["Ge", "4b", 0.217, 0.8308, 0.7621], ["Ge", "4b", 0.2441, 0.8541, 0.9396], ["Ge", "4b", 0.247, 0.8487, 0.3312]]}}, "values": {"formation_energy_eV_per_atom": -0.268, "energy_above_hull_meV_per_atom": 4, "cohesive_energy_eV_per_atom": 2.7, "band_gap_eV": 1.14, "gap_is_direct": false, "least_direct_gap_eV": 1.15, "density_g_per_cm3": 2.94, "volume_Å3_per_atom": 32.31, "magnetic_order": "none", "dimensions_of_bonding": 3, "is_polar": true, "nearest_neighbours_Å": {"Ge–Ge": 2.48, "Zn–Ge": 2.56, "K–Ge": 3.3, "K–Zn": 3.31}, "neighbours": {"K1": "5 Ge (2 at 3.32, 2 at 3.44 and 1 at 3.58 Å) and 5 K (2 at 3.65, 1 at 4.12 and 2 at 4.35 Å)", "K2": "7 Ge at 3.38 to 3.77 Å and 5 K (2 at 3.88, 1 at 4.12 and 2 at 4.22 Å) [2 more Ge at 4.49 Å]", "K3": "6 Ge at 3.36 to 3.68 Å, 5 K at 3.63 to 4.06 Å and 2 Zn at 3.90 and 4.05 Å", "K4": "7 Ge at 3.35 to 3.78 Å and 4 K at 3.85 to 4.35 Å", "K5": "8 Ge at 3.43 to 4.17 Å and 5 K at 3.65 to 4.25 Å", "K6": "7 Ge at 3.33 to 3.60 Å and 5 K at 3.88 to 4.16 Å", "K7": "1 Zn at 3.31 Å, 7 Ge at 3.32 to 3.74 Å and 5 K at 3.89 to 4.29 Å", "K8": "7 Ge at 3.30 to 4.00 Å and 7 K at 3.85 to 4.48 Å", "Zn": "5 Ge at 2.56 to 2.63 Å and 2 K at 3.31 Å", "Ge1 and Ge6": "3 Ge at 2.48 to 2.65 Å, 1 Zn at 2.56 to 2.61 Å and 5 K at 3.36 to 3.78 Å", "Ge2": "3 Ge (2 at 2.55 and 1 at 2.72 Å), 1 Zn at 2.63 Å and 7 K at 3.58 to 4.02 Å", "Ge3": "3 Ge (1 at 2.48 and 2 at 2.53 Å) and 6 K at 3.38 to 3.77 Å", "Ge4": "3 Ge (2 at 2.54 and 1 at 2.72 Å), 1 Zn at 2.59 Å and 6 K (2 at 3.59, 2 at 3.68 and 2 at 3.71 Å)", "Ge5 and Ge8": "3 Ge at 2.54 to 2.60 Å and 5 K at 3.32 to 3.92 Å [more K from 4.17 Å]", "Ge7 and Ge10": "3 Ge at 2.54 to 2.58 Å and 6 K at 3.30 to 3.78 Å [more K from 4.00 Å]", "Ge9": "3 Ge (1 at 2.55, 1 at 2.56 and 1 at 2.58 Å) and 7 K at 3.43 to 3.97 Å"}, "lowest_mixture_of_other_formulas": [{"formula": "KGe", "space_group": "P-43n", "share_of_atoms": 0.868, "formation_energy_eV_per_atom": -0.29, "structure_is_from": "the Materials Project"}, {"formula": "K4Zn2Ge21", "space_group": "Ama2", "share_of_atoms": 0.105, "formation_energy_eV_per_atom": -0.17, "structure_is_by_analogy": true}, {"formula": "KZn13", "space_group": "Fm-3c", "share_of_atoms": 0.026, "formation_energy_eV_per_atom": -0.105, "structure_is_from": "the Materials Project"}], "energy_above_that_mixture_meV_per_atom": 4}, "measured": ["Measured at 150 K: a = 20.136 Å, b = 6.993 Å and c = 14.040 Å (Stegmaier et al., Journal of the American Chemical Society, 2012; COD 4118563). The relaxed volume is 1.3% larger. In the measured cell, the relaxed fractional coordinates put every atom within 0.25 Å of its measured place.", "Measured: volume 31.89 Å³/atom (150 K, diffraction)."], "notes_on_the_results": {"notes": ["The relaxed crystal is itself among the listed phases, one from the Materials Project, and the Materials Project or the COD lists a sample in its space group.", "No moments survive from a start with parallel spins.", "The band gap is indirect, from the zone-boundary point k = (0, 0.5, 0) to a point near k = (0, 0.5, 0.33). At their nearest, the two edges' k-points lie 0.15 Å⁻¹ apart. The least direct gap lies at the zone-boundary point k = (0, 0.5, 0). Here k is in the reciprocal axes of the conventional cell."]}, "run_times": {"relaxation_and_ground_state": ["The learned potential PET-MAD, first guess at the structure, which DFT may not use (62 atoms): 17 s on 4 vCPUs (AMD EPYC).", "r²SCAN single point, 2 runs (62 atoms): 83 s (6 k-points, spin-polarised) and 93 s (30 k-points) on 16 vCPUs (Intel Xeon).", "r²SCAN relaxation (62 atoms, 6 k-points, 7 steps): 76 s on 16 vCPUs (Intel Xeon).", "r²SCAN single point with band energies, 3 runs (62 atoms, 6 k-points): from 2.1 min (bands at 17 k-points) to 6.0 min (bands at 49 k-points) on 16 vCPUs (Intel Xeon), summing to 12 min.", "Together these used 4.2 vCPU-hours."]}}